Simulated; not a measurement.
{"formula": "Zr2CuGa2", "space_group": "P4/mbm", "property": "optical response and colour of a metal", "method": {"name": "r²SCAN", "program": "dft", "known_error": "In our tests on 21 metals, its reflectance near 633 nm missed the measured one by 4 percentage points in the median, but by 19 to 28 in copper, TiN and AuAl₂, and in an earlier test by 38 in VN."}, "notes": ["The spectrum is that of independent particles, without local fields or spin–orbit coupling. The free electrons' damping isn't calculated, but taken as 0.1 eV. The transitions between bands are smeared by 0.1 eV, and their lifetimes, which would smooth peaks and dips, are left out.", "A reflectance is a flat surface's at normal incidence, and the colour is that of its mirror reflection in daylight. They and ε are means over polarisations. The film is free-standing and has that mean ε, and the sunlight is AM1.5G. The sphere is far smaller than the wavelength, and a value for a range is a mean over photon energy.", "r²SCAN puts the filled d bands of Cu too high, so any transitions from them begin too low, in a true metal by some tenths of an eV.", "The lowest plasmon is taken as the first energy at which ε₁ rises through zero with an ε₂ under 2, or under 5 if that zero is sharp. The strongest peak of energy loss can lie far higher. Over 8 eV ε₁ often grazes zero, so the plasmon can be many eV wide, and another zero could have counted. Its energy hasn't been tested against measurement."], "structure": {"cell": {"a": 6.453, "c": 4.223}, "sites": [["Zr", "4g", 0.1682, 0.6682, 0], ["Cu", "2b", 0, 0, 0.5], ["Ga", "4h", 0.3615, 0.8615, 0.5]], "relaxed_in": "r²SCAN", "starting_structure": "a calculated one from the Alexandria database"}, "values": {"unscreened_plasma_energy_of_free_electrons_eV": 2.71, "least_unscreened_plasma_energy_over_polarisations_eV": 2.3, "polarisation_of_plasmon_and_onset": "along c", "lowest_plasmon_eV": 14.79, "interband_onset_eV": null, "reflectance_percent": {"450 nm": 49, "550 nm": 50, "633 nm": 54, "650 nm": 54}, "permittivity_at_633_nm": {"ε1": 2.0, "ε2": 23}, "interband_ε2": {"0.5 eV": 50, "0.75 eV": 28, "1 eV": 26, "1.25 eV": 26, "1.5 eV": 29, "2 eV": 22, "3 eV": 13, "5 eV": 8.8}, "colour_CIELAB": {"L*": 77, "a*": 1, "b*": 1, "C*": 1}, "sunlight_absorbed_by_an_opaque_piece_percent": 46, "daylight_through_a_10_nm_film_percent": 23, "width_of_hyperbolic_range_eV": 0.0, "absorption_of_a_small_sphere_in_water_um2_per_um3": {"400 to 700 nm": 14, "700 to 1350 nm": 4.3}, "mean_interband_ε2_from_800_to_2500_nm": 30}, "ground_state": {"method": "r²SCAN", "program": "dft", "energy_above_hull_meV_per_atom": 70, "magnetic_order": "none"}, "notes_on_the_results": {"notes": ["The free electrons' plasma energy is 2.71 eV (2.3 across c and 3.4 along c). The plasmon is given for light polarised along c, where the crystal conducts best. That polarisation's ε₁ first rises through zero at 0.42 eV, but with an ε₂ of 67 that is too damped to count as a plasmon. The lowest zero that is sharp, or has little loss, is the plasmon at 14.79 eV.", "Up to 8 eV, the mean ε₂ of the transitions between bands has local peaks of 50 at 0.5 eV and 13 at 6.1 eV. For light polarised along c, the ε₂ of the transitions between bands is already over 1 at 0.3 eV, the lowest energy that is looked at, so no onset is given. A clear window, in which it stays under 1 just above the plasmon, is looked for only where the plasmon lies under 5 eV.", "At 633 nm, by axis, ε is 2.7 + 27i across c and 0.80 + 14i along c. Depending on the polarisation, it reflects 57% across c and 47% along c, a contrast of 10 points.", "The absorption of a small sphere of it in water has no strong, clear peak between 0.5 and 5 eV, but rises to 51 μm² per μm³ by 5 eV. The sphere's plasmon needs ε₁ near −3.5 and a small ε₂.", "From 2.45 eV to 3.84 eV, ε₁ is negative for one polarisation and positive for another, and that is the widest of several such stretches. But to count as hyperbolic it has to be larger in size than ε₂ in both, and no such range is 0.05 eV wide. Within that stretch it comes nearest at 3.60 eV, where ε is −1.4 + 11i across c and 4.7 + 11i along c.", "The remaining notes are on the crystal's structure and ground state.", "Another structure of this formula, one from Alexandria in space group C2/m, lies 64 meV per atom below the crystal."]}, "run_times": {"this_property": ["r²SCAN single point with independent-particle optics (10 atoms, 320 k-points, 80-point k-mesh for the optics, 145 bands, k·p interpolation between the k-points): 35 s on 4 vCPUs (AMD EPYC)."]}}